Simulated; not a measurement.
{"formula": "Mn2PdAu9", "space_group": "P4/mmm", "property": "magnetic ground state among collinear orders", "method": {"name": "r²SCAN", "program": "dft", "known_error": "On metals of V to Ni other than oxides and halides in our tests, it told rightly whether a magnet has a net moment or is an antiferromagnet in 82 of 96, made strong magnets' net moments 14% too large on average, and gave moments to 13 of 22 that have no magnetic order. Its competing phases and elements may have used any of our builds. Put on one zero, their energies agreed within 0.13 meV per atom in nine of ten, but about one magnetic run in fifty ended in another state."}, "notes": ["The moments are spins alone, and a site's is that within a sphere whose radius is about 0.4 of its atom's shortest bond.", "A label such as Au3 counts that element's sites, in the structure's order.", "The values with spin–orbit coupling rest on a further run, with no atom moved and the spins started along c. All the others leave it out.", "Plain r²SCAN's moments in the antiferromagnetic metals that we tested were about right where the measured ones are large, but 1 to 2 μB too high where those are about 2 μB or less. Plain r²SCAN also gives moments, small or large, to many metals that have no magnetic order."], "caution": "Some of these results are doubtful; see the notes after them.", "structure": {"cell": {"a": 4.101, "c": 12.126}, "sites": [["Mn", "2g", 0, 0, 0.329], ["Pd", "1a", 0, 0, 0], ["Au", "1c", 0.5, 0.5, 0], ["Au", "2e", 0, 0.5, 0.5], ["Au", "2h", 0.5, 0.5, 0.333], ["Au", "4i", 0, 0.5, 0.167]], "relaxed_in": "r²SCAN", "starting_structure": "a calculated one from the Alexandria database"}, "values": {"magnetic_order": "antiferromagnetic", "kind_of_order_is_decided_in_this_method": true, "net_moment_μB_per_formula_unit": 0.0, "site_moments_μB": {"Mn": [4.37, -4.37], "Pd": [0.04, -0.04], "Au3": [0.06, -0.06], "Au4": [0.05, -0.05]}, "with_spin_orbit": {"sizes_of_spin_moments_μB": {"Mn": 4.36}}, "without_it_on_the_same_k_points": {"sizes_of_spin_moments_μB": {"Mn": 4.37}}, "list_of_orders": [{"order": "the ground state's order (spins opposed in none of the Mn–Mn pairs at 4.10 Å, all at 4.15 Å and none at 7.98 Å)", "energy_meV_per_magnetic_atom": -51}, {"order": "spins opposed in none of the Mn–Mn pairs at 4.10 Å, all at 4.15 Å and all at 7.98 Å", "energy_meV_per_magnetic_atom": -41}, {"order": "spins opposed in half of the Mn–Mn pairs at 4.10 Å, none at 4.15 Å and all at 7.98 Å", "energy_meV_per_magnetic_atom": -40}, {"order": "spins opposed in half of the Mn–Mn pairs at 4.10 Å, all at 4.15 Å and none at 7.98 Å", "energy_meV_per_magnetic_atom": -37}, {"order": "spins opposed in all of the Mn–Mn pairs at 4.10 Å, none at 4.15 Å and all at 7.98 Å", "energy_meV_per_magnetic_atom": -14.2}, {"order": "parallel spins", "energy_meV_per_magnetic_atom": 0}]}, "ground_state": {"method": "r²SCAN", "program": "dft", "energy_above_hull_meV_per_atom": 35}, "notes_on_the_results": {"notes": ["By their coarse meshes of k-points, the list's energies can be several meV off.", "Spins are parallel out to 4.10 Å, and opposed in all of the Mn–Mn pairs at 4.15 Å and in none at 5.80 Å. The spins form (001) layers 4.2 to 8.0 Å apart, two up and two down.", "This is the lowest state found from 12 collinear starts. The list's distances and energies, per Mn, are from rougher runs with fewer k-points, on the structure relaxed from parallel spins. With the full k-points, and relaxed only where that promised a gain, this state lies 48 meV per Mn below parallel spins. Relaxing this order promised next to no gain, so its structure is the one to which the parallel start relaxed. The list leaves out further states, from −35 up."]}}